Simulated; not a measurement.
{"formula": "NaTlCO3", "space_group": "C2/m", "property": "spin–orbit splittings at the band edges", "method": {"name": "r²SCAN with spin–orbit coupling", "program": "dft", "known_error": "In our tests on 11 semiconductors with no atom heavier than tellurium, r²SCAN's split-off energies were typically 5% under the measured ones (in Carrier and Wei, arXiv:cond-mat/0403409), while its gaps are usually too narrow, and its spin splittings have had only one test against measurement (Sakano et al., arXiv:1205.3005)."}, "notes": ["The bands, and so the gap, were made self-consistent with spin–orbit coupling, with no atom moved.", "The crystal has an inversion, which with time reversal keeps every level twofold, so no band's spins are split.", "Coordinates of k are in the reciprocal axes of the conventional cell.", "The remaining notes are on the crystal's structure and ground state.", "The gap in r²SCAN is typically 20 to 30% too narrow, by our tests.", "With spin–orbit coupling a gap in r²SCAN is usually too narrow, so it needn't be nearer the real one than the gap without."], "structure": {"cell": {"a": 10.889, "b": 5.606, "c": 6.404, "beta": 120.01}, "sites": [["Na", "4i", 0.1629, 0, 0.2941], ["Tl", "4i", 0.4555, 0, 0.2125], ["C", "4i", 0.1483, 0, 0.7288], ["O", "4i", 0.0899, 0, 0.8609], ["O", "8j", 0.178, 0.1982, 0.6604]], "relaxed_in": "r²SCAN", "starting_structure": "a calculated one, made by putting other elements into a structure from the Materials Project or the Crystallography Open Database and relaxing it with the learned potential PET-OMat"}, "values": {"r²SCAN_gap_without_the_coupling_eV": 2.37, "r²SCAN_gap_with_the_coupling_eV": 2.17, "valence_top_at": "near k = (0.49, 0.5, −0.49)", "conduction_bottom_at": "zone-boundary point k = (1, 0, 0)", "valence_spin_splitting_meV": 0, "valence_spin_splitting_coefficient_α_eV_Å": 0, "conduction_spin_splitting_meV": 0, "conduction_spin_splitting_coefficient_α_eV_Å": 0}, "ground_state": {"method": "r²SCAN", "program": "dft", "energy_above_hull_meV_per_atom": 21, "magnetic_order": "none"}, "notes_on_the_results": {"notes": ["Without the coupling, neither edge is a threefold level that lies clear of the other bands, so no split-off energy is given."]}, "run_times": {"this_property": ["r²SCAN+SOC single point with band energies (12 atoms, 48 k-points, with a search for the band edges over many further k-points): 13 s on 16 vCPUs (Intel Xeon)."]}}